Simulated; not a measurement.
{"formula": "C7H13ClN2O", "space_group": "P-1", "property": "electric field gradients and quadrupole couplings", "method": {"name": "r²SCAN+rVV10", "program": "dft", "known_error": "In our tests on 74 crystals, 83 quadrupole couplings of various elements lay typically 10% from the measured ones, and within 25% four times in five, though small ones can be far off."}, "notes": ["The gradients are for atoms at rest. Vzz is the tensor's principal value of largest size. A coupling is the size of eQVzz/h, for the isotope's tabulated quadrupole moment Q (Stone, IAEA, INDC(NDS)-0833, 2021). A site's number counts its element's sites in the structure's order.", "Our tests had no ²H, and no ¹⁴N in a molecule. Where water or a CH₃, NH₃ or NH₄ group turns, a measured coupling is an average, and can be far smaller.", "The remaining notes are on the crystal's structure and ground state.", "In a crystal of molecules, the gap in r²SCAN+rVV10 was typically 35 to 45% narrower than by G₀W₀ in our tests."], "caution": "Some of these results are doubtful; see the notes after them.", "values": {"sites": {"C1": {"Vzz_1e21_V_per_m2": 3.88, "asymmetry": 0.28}, "C2": {"Vzz_1e21_V_per_m2": 2.98, "asymmetry": 0.34}, "C3": {"Vzz_1e21_V_per_m2": 1.95, "asymmetry": 0.95}, "C4": {"Vzz_1e21_V_per_m2": 2.68, "asymmetry": 0.27}, "C5": {"Vzz_1e21_V_per_m2": 0.69, "asymmetry": 0.64}, "C6": {"Vzz_1e21_V_per_m2": 3.6, "asymmetry": 0.24}, "C7": {"Vzz_1e21_V_per_m2": 4.04, "asymmetry": 0.06}, "H1": {"Vzz_1e21_V_per_m2": 2.61, "asymmetry": 0.06, "isotope": "2H", "quadrupole_coupling_size_MHz": 0.18, "highest_NQR_line_MHz": 0.138}, "H2": {"Vzz_1e21_V_per_m2": 2.58, "asymmetry": 0.08, "isotope": "2H", "quadrupole_coupling_size_MHz": 0.179, "highest_NQR_line_MHz": 0.137}, "H3": {"Vzz_1e21_V_per_m2": 2.54, "asymmetry": 0.07, "isotope": "2H", "quadrupole_coupling_size_MHz": 0.176, "highest_NQR_line_MHz": 0.135}, "H4": {"Vzz_1e21_V_per_m2": 2.15, "asymmetry": 0.01, "isotope": "2H", "quadrupole_coupling_size_MHz": 0.149, "highest_NQR_line_MHz": 0.112}, "H5": {"Vzz_1e21_V_per_m2": 2.78, "asymmetry": 0.06, "isotope": "2H", "quadrupole_coupling_size_MHz": 0.192, "highest_NQR_line_MHz": 0.147}, "H6": {"Vzz_1e21_V_per_m2": 2.62, "asymmetry": 0.03, "isotope": "2H", "quadrupole_coupling_size_MHz": 0.181, "highest_NQR_line_MHz": 0.137}, "H7": {"Vzz_1e21_V_per_m2": 2.69, "asymmetry": 0.08, "isotope": "2H", "quadrupole_coupling_size_MHz": 0.186, "highest_NQR_line_MHz": 0.143}, "H8": {"Vzz_1e21_V_per_m2": 2.59, "asymmetry": 0.06, "isotope": "2H", "quadrupole_coupling_size_MHz": 0.179, "highest_NQR_line_MHz": 0.137}, "H9": {"Vzz_1e21_V_per_m2": 2.71, "asymmetry": 0.03, "isotope": "2H", "quadrupole_coupling_size_MHz": 0.188, "highest_NQR_line_MHz": 0.142}, "H10": {"Vzz_1e21_V_per_m2": 2.64, "asymmetry": 0.07, "isotope": "2H", "quadrupole_coupling_size_MHz": 0.183, "highest_NQR_line_MHz": 0.14}, "H11": {"Vzz_1e21_V_per_m2": 2.64, "asymmetry": 0.06, "isotope": "2H", "quadrupole_coupling_size_MHz": 0.182, "highest_NQR_line_MHz": 0.139}, "H12": {"Vzz_1e21_V_per_m2": 2.75, "asymmetry": 0.07, "isotope": "2H", "quadrupole_coupling_size_MHz": 0.19, "highest_NQR_line_MHz": 0.146}, "H13": {"Vzz_1e21_V_per_m2": 3.1, "asymmetry": 0.18, "isotope": "2H", "quadrupole_coupling_size_MHz": 0.214, "highest_NQR_line_MHz": 0.17}, "O": {"Vzz_1e21_V_per_m2": 19.5, "asymmetry": 0.7, "isotope": "17O", "quadrupole_coupling_size_MHz": 12.1, "highest_NQR_line_MHz": 3.36}, "N1": {"Vzz_1e21_V_per_m2": -2.76, "asymmetry": 0.17, "isotope": "14N", "quadrupole_coupling_size_MHz": 1.37, "highest_NQR_line_MHz": 1.08}, "N2": {"Vzz_1e21_V_per_m2": -11.4, "asymmetry": 0.65, "isotope": "14N", "quadrupole_coupling_size_MHz": 5.64, "highest_NQR_line_MHz": 5.14}, "Cl": {"Vzz_1e21_V_per_m2": -3.02, "asymmetry": 0.52, "Vzz_axis": "at 89° to the line to its nearest atom, an H", "isotope": "35Cl", "quadrupole_coupling_size_MHz": 5.97, "highest_NQR_line_MHz": 3.12}}}, "structure": {"cell": {"a": 6.61, "b": 6.881, "c": 9.798, "alpha": 89.18, "beta": 87.59, "gamma": 73.1}, "sites": [["C", "2i", 0.0409, 0.142, 0.3334], ["C", "2i", 0.1126, 0.2414, 0.0942], ["C", "2i", 0.0871, 0.748, 0.9354], ["C", "2i", 0.1518, 0.7171, 0.0748], ["C", "2i", 0.1928, 0.2065, 0.2349], ["C", "2i", 0.2478, 0.767, 0.8274], ["C", "2i", 0.3322, 0.7513, 0.5793], ["H", "2i", 0.0436, -0.0156, 0.3177], ["H", "2i", 0.0746, 0.1641, 0.4391], ["H", "2i", 0.0364, 0.6978, 0.1529], ["H", "2i", 0.1795, 0.5764, 0.6864], ["H", "2i", 0.2217, 0.2611, 0.0126], ["H", "2i", 0.2225, 0.3455, 0.2719], ["H", "2i", 0.2768, 0.7141, 0.4827], ["H", "2i", 0.2703, 0.9186, 0.8254], ["H", "2i", 0.3454, 0.0886, 0.2338], ["H", "2i", 0.3407, 0.9069, 0.5784], ["H", "2i", 0.4002, 0.6554, 0.8438], ["H", "2i", 0.4861, 0.6456, 0.5992], ["H", "2i", 0.4998, 0.7034, 0.2652], ["O", "2i", 0.3614, 0.6829, 0.247], ["N", "2i", 0.1797, 0.729, 0.6897], ["N", "2i", 0.3383, 0.7161, 0.1069], ["Cl", "2i", 0.2289, 0.2781, 0.6539]], "relaxed_in": "r²SCAN+rVV10", "starting_structure": "a measured one from the Crystallography Open Database"}, "ground_state": {"method": "r²SCAN+rVV10", "program": "dft", "energy_above_hull_meV_per_atom": 234, "magnetic_order": "none"}, "notes_on_the_results": {"notes": ["By Löwdin's projections, Cl's p orbital along the axis of Vzz holds 1.94 electrons, and the two across it 1.86 each on average. These counts move charge from anions to cations, so they compare only between sites with like neighbours, and to about 0.03 electron. In our tests an imbalance of under 0.2 electron followed the gradient poorly.", "Where the asymmetry is near 1, Vzz's sign and axis say little.", "The remaining notes are on the crystal's structure and ground state.", "Its volume ends 7% smaller than in the measured structure from which it began. The calculation leaves out thermal and zero-point expansion."]}, "run_times": {"this_property": ["r²SCAN+rVV10 single point with electric field gradients (48 atoms, 100 k-points): 19 s on 16 vCPUs (AMD EPYC).", "r²SCAN+rVV10 single point (48 atoms, 100 k-points): 23 s on 16 vCPUs (AMD EPYC).", "Together these used 11 vCPU-minutes."]}}